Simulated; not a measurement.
{"formula": "Ca3CrN4", "space_group": "Pnma", "property": "Seebeck coefficient against doping and temperature", "of": {"carriers": "holes"}, "method": {"name": "Boltzmann equation at a constant relaxation time, on r²SCAN's bands with spin–orbit coupling", "program": "The DFT code and BoltzTraP2 26.3.1", "known_error": "In our only tests with gaps over 1 eV in r²SCAN, on three oxides and TiCoSb, whose gaps reach 2.2 eV, it fell short of all 14 measured coefficients, typically by a third. Our checks add no k-points between the lines that a note describes, so a value can occasionally be off by several times what they show, above all where many bands cross near an edge, as in a supercell."}, "notes": ["Each mass is that of one parabolic band with as many holes and the same conductivity or Seebeck coefficient.", "The values without an axis are for grains of all orientations side by side.", "While one sign of carrier conducts, the coefficient depends on how the relaxation time changes with energy, and not on its length. The second set of values has scattering in proportion to the density of states, which in doped crystals missed measurements by more, nearly always falling short, and sometimes had the wrong sign.", "The highest power factor is sought among the dopings of 10¹⁷ to 10²¹ per cm³ that give the coefficient the carriers' own sign, and leave the Fermi level within 0.5 eV of the gap.", "Doping only moves the Fermi level in the static crystal's bands, which is crude at 10²¹ per cm³. Phonon drag and polarons are left out, and whether the crystal can be so doped or so heated isn't calculated.", "The remaining notes are on the crystal's structure and ground state.", "The gap in r²SCAN is typically 20 to 30% too narrow, by our tests."], "structure": {"cell": {"a": 7.024, "b": 8.342, "c": 7.388}, "sites": [["Ca", "4c", 0.1451, 0.25, 0.0559], ["Ca", "8d", 0.0583, 0.5442, 0.28], ["Cr", "4c", 0.2127, 0.25, 0.5089], ["N", "4c", 0.1925, 0.25, 0.7454], ["N", "4c", 0.4879, 0.25, 0.0826], ["N", "8d", 0.1686, 0.5773, 0.9488]], "relaxed_in": "r²SCAN", "starting_structure": "a calculated one from the Alexandria database"}, "values": {"net_doping_per_cm3": [1e+18, 1e+19, 1e+20, 1e+21], "seebeck_coefficient_microvolt_per_K": {"300 K": [597, 399, 208, 63], "600 K": [684, 486, 290, 114], "900 K": [735, 537, 340, 154]}, "seebeck_coefficient_with_scattering_by_density_of_states_microvolt_per_K": {"300 K": [554, 356, 166, 24], "600 K": [631, 433, 237, 58], "900 K": [678, 480, 283, 93]}, "seebeck_coefficient_by_axis_microvolt_per_K": {"a": {"300 K": [594, 397, 205, 61], "600 K": [680, 482, 286, 110], "900 K": [730, 531, 334, 147]}, "b": {"300 K": [594, 397, 206, 59], "600 K": [681, 483, 287, 112], "900 K": [734, 536, 339, 154]}, "c": {"300 K": [625, 427, 233, 84], "600 K": [716, 518, 321, 142], "900 K": [767, 569, 371, 182]}}, "conductivity_over_relaxation_time_1e18_per_ohm_m_s": {"300 K": [0.017, 0.17, 1.6, 14], "600 K": [0.014, 0.14, 1.4, 12], "900 K": [0.011, 0.11, 1.1, 9.3]}, "conductivity_over_relaxation_time_by_axis_1e18_per_ohm_m_s": {"a": {"300 K": [0.025, 0.25, 2.5, 20], "600 K": [0.021, 0.21, 2.1, 17], "900 K": [0.016, 0.16, 1.6, 13]}, "b": {"300 K": [0.021, 0.21, 2.1, 17], "600 K": [0.018, 0.18, 1.8, 14], "900 K": [0.014, 0.14, 1.4, 11]}, "c": {"300 K": [0.0035, 0.035, 0.37, 4.2], "600 K": [0.0038, 0.038, 0.39, 3.9], "900 K": [0.0035, 0.035, 0.35, 3.3]}}, "undoped_seebeck_coefficient_microvolt_per_K": {"900 K": -32}, "undoped_seebeck_coefficient_with_scattering_by_density_of_states_microvolt_per_K": {"900 K": -166}, "undoped_seebeck_coefficient_by_axis_microvolt_per_K": {"a": {"900 K": 13}, "b": {"900 K": null}, "c": {"900 K": -551}}, "undoped_conductivity_over_relaxation_time_1e18_per_ohm_m_s": {"900 K": 0.00014}, "undoped_conductivity_over_relaxation_time_by_axis_1e18_per_ohm_m_s": {"a": {"900 K": 0.00019}, "b": {"900 K": 0.00014}, "c": {"900 K": 8.1e-05}}, "undoped_carriers_of_each_sign_per_cm3": {"900 K": 5900000000000000.0}, "fermi_level_below_the_valence_band_top_eV": {"300 K": [-0.12, -0.06, 0.01, 0.14], "600 K": [-0.29, -0.17, -0.05, 0.12], "900 K": [-0.49, -0.32, -0.13, 0.07]}, "conductivity_mass_in_electron_masses": {"300 K": [1.7, 1.7, 1.7, 2.1], "600 K": [2.0, 2.0, 2.0, 2.4], "900 K": [2.5, 2.5, 2.6, 3.0]}, "seebeck_mass_in_electron_masses": {"300 K": [2.2, 2.2, 2.2, 2.1], "600 K": [2.2, 2.2, 2.2, 2.1], "900 K": [2.2, 2.2, 2.2, 2.1]}, "highest_power_factor_over_relaxation_time_1e10_W_per_m_K2_s": {"300 K": 7.8, "600 K": 17, "900 K": 23}, "doping_at_that_power_factor_per_cm3": {"300 K": 2e+20, "600 K": 5e+20, "900 K": 7e+20}, "seebeck_coefficient_at_that_power_factor_microvolt_per_K": {"300 K": 145, "600 K": 162, "900 K": 177}, "gap_of_these_bands_eV": 1.76}, "ground_state": {"method": "r²SCAN", "program": "dft", "energy_above_hull_meV_per_atom": 61, "magnetic_order": "none"}, "notes_on_the_results": {"notes": ["The bands have a gap of 1.76 eV, against a gap of 1.76 eV without spin–orbit coupling.", "Within 0.3 eV of their top, the valence bands have maxima at Γ (one valley).", "The sums count the calculated bands' states within 1.2 eV of the band edges, with BoltzTraP2's limit on the Fermi function's argument (fd._FD_XMAX) set to 60. For the second set, our script finds the mean squared velocity at each energy in bins of 0.005 meV, on up to eight randomly shifted k-meshes.", "BoltzTraP2 interpolated the bands from 210 k-points that symmetry leaves distinct, and misses further points near the edges by about 2 meV. The crystal's lattice planes lie up to 8.3 Å apart, so each k-point near a band edge was put on a line of 12 across the zone, at right angles to those planes. As a check, the sums were repeated with lines of half as many, and with a Fourier series that is smoother from one line to the next, each time with other random shifts. That changes the given tables of Seebeck coefficients and conductivities by 4% or less, with a coefficient's size taken as at least 86 μV/K and at most 500. Any that it changes by over 5%, or doesn't give, is null, as is an axis's coefficient wherever its conductivity is. So is any mass or power factor that rests on one, or itself changes by over 10%, or whose best doping isn't settled.", "The undoped values hang on the gap, and the coefficient above all on the assumption that electrons and holes have the same relaxation time. At 900 K they hold only for a perfect crystal, since a real one's defects can outnumber so few carriers. At 300 and 600 K so few carriers cross the gap that they aren't given.", "The remaining notes are on the crystal's structure and ground state.", "The crystal lies 61 meV per atom above another structure of this formula, one built by analogy with a form of Sr₃CrN₄, in space group Pbca."]}, "run_times": {"this_property": ["r²SCAN+SOC single point with band energies, 2 runs (32 atoms, 24 k-points): 66 s (bands at 26 k-points) and 81 s (bands at 82 k-points) on 16 vCPUs (Intel Xeon).", "r²SCAN+SOC single point with band energies (32 atoms, 24 k-points, bands at 136 k-points): 8.0 min on 16 vCPUs (Intel Xeon).", "BoltzTraP2, band interpolation and Boltzmann transport, 3 runs (32 atoms, 20 bands): from 17 s to 17 s (both of those: 210 irreducible k-points) on 4 vCPUs (AMD EPYC), summing to 51 s.", "BoltzTraP2, band interpolation and search for valleys (32 atoms, 20 bands, 80 irreducible k-points): 2 s on 4 vCPUs (AMD EPYC).", "Together these used 2.8 vCPU-hours."]}}